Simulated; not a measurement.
{"formula": "Sr2Ni3Ge2", "space_group": "Pmma", "property": "electric field gradients and quadrupole couplings", "method": {"name": "r²SCAN", "program": "our DFT code", "known_error": "In our tests on 74 crystals, 83 quadrupole couplings of various elements lay typically 10% from the measured ones, and within 25% four times in five, though small ones can be far off."}, "notes": ["The gradients are for atoms at rest. Vzz is the tensor's principal value of largest size. A coupling is the size of eQVzz/h, for the isotope's tabulated quadrupole moment Q (Stone, IAEA, INDC(NDS)-0833, 2021). A site's number counts its element's sites in the structure's order."], "caution": "Some of these results are doubtful; see the notes after them.", "values": {"sites": {"Sr1": {"Vzz_1e21_V_per_m2": 9.62, "asymmetry": 0.82, "isotope": "87Sr", "quadrupole_coupling_size_MHz": 70.9, "highest_NQR_line_MHz": 11.2}, "Sr2": {"Vzz_1e21_V_per_m2": 7.53, "asymmetry": 0.25, "isotope": "87Sr", "quadrupole_coupling_size_MHz": 55.5, "highest_NQR_line_MHz": 9.21}, "Ni1": {"Vzz_1e21_V_per_m2": 1.62, "asymmetry": 0.63, "isotope": "61Ni", "quadrupole_coupling_size_MHz": 6.34, "highest_NQR_line_MHz": 3.37}, "Ni2": {"Vzz_1e21_V_per_m2": -3.42, "asymmetry": 0.72, "isotope": "61Ni", "quadrupole_coupling_size_MHz": 13.4, "highest_NQR_line_MHz": 7.24}, "Ge1": {"Vzz_1e21_V_per_m2": -11.0, "asymmetry": 0.69, "Vzz_axis": "along b", "isotope": "73Ge", "quadrupole_coupling_size_MHz": 52.4, "highest_NQR_line_MHz": 8.38}, "Ge2": {"Vzz_1e21_V_per_m2": 8.01, "asymmetry": 0.29, "Vzz_axis": "along b", "isotope": "73Ge", "quadrupole_coupling_size_MHz": 37.9, "highest_NQR_line_MHz": 6.28}}}, "structure": {"cell": {"a": 9.317, "b": 4.034, "c": 7.316}, "sites": [["Sr", "2a", 0, 0, 0], ["Sr", "2f", 0.25, 0.5, 0.3211], ["Ni", "2e", 0.25, 0, 0.6708], ["Ni", "4j", 0.0754, 0.5, 0.643], ["Ge", "2c", 0, 0, 0.5], ["Ge", "2f", 0.25, 0.5, 0.87]], "relaxed_in": "r²SCAN", "starting_structure": "a guess, made by putting other elements into another crystal's structure, and relaxing or resizing it with learned potentials"}, "ground_state": {"method": "r²SCAN", "program": "our DFT code", "energy_above_hull_meV_per_atom": 41, "magnetic_order": "none"}, "notes_on_the_results": {"notes": ["By Löwdin's projections, Ge1's p orbital along the axis of Vzz holds 1.14 electrons, and the two across it 1.06 each on average; Ge2's p orbital along the axis of Vzz holds 1.02 electrons, and the two across it 1.15 each on average. These counts move charge from anions to cations, so they compare only between sites with like neighbours, and to about 0.03 electron. In our tests an imbalance of under 0.2 electron followed the gradient poorly.", "The gradient at Ni1 and Ni2 is less sure than the known error says. In our repeats of gradients over 0.3 × 10²¹ V/m² that passed our other checks, our DFT code's and VASP's sizes differed by over a quarter at 17 of 48 sites of Ni and 12 of 44 of Ir, against 4% of all others.", "At Sr1, Sr2, Ni1 and Ni2, a coarser mesh of k-points may change the gradient by up to a quarter, or by 0.04 × 10²¹ V/m² where it is small.", "Where the asymmetry is near 1, Vzz's sign and axis say little."]}, "run_times": {"this_property": ["Our DFT code, r²SCAN single point with electric field gradients, 2 runs (14 atoms): 20 s (320 k-points) and 21 s (660 k-points) on 16 vCPUs.", "Our DFT code, r²SCAN single point (14 atoms, 360 k-points): 17 s on 16 vCPUs (AMD EPYC).", "Together these used 15 vCPU-minutes."]}}